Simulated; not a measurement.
{"formula": "Ti4Au3Sn2", "space_group": "C2/m", "property": "relaxed structure and formation energy", "method": {"name": "r²SCAN", "program": "our DFT code", "known_error": "On alloys and other crystals with few anions or none in our tests, it missed measured formation enthalpies by 0.05 eV per atom and volumes by 1.5% on average. Its competing phases and elements may have used any of our builds. Put on one zero, their energies agreed within 0.13 meV per atom in nine of ten, but about one magnetic run in fifty ended in another state."}, "notes": ["A learned potential took the relaxation's first steps, and DFT finished it. No distortion of lower symmetry was looked for, except any that an order of spins or orbitals brings, so the crystal may be unstable against one.", "The values with spin–orbit coupling rest on a further run, with no atom moved and the spins started along c. All the others leave it out. In our tests on six compounds, our DFT code and VASP differed by 0.01 eV per atom on average in the coupling's effect on the formation energy.", "The hull is built from a list of measured and predicted phases of these elements, in the same method. Most of those were relaxed by a learned potential and then loosely by DFT, which in a few left the potential's cell as it was.", "In our tests the cohesive energies of 22 transition metals missed by 0.4 eV per atom on average, and a compound carries its elements' errors in proportion.", "The states at the Fermi level are averaged over about 0.1 eV.", "A label such as Ti1 counts that element's sites, in the structure's order.", "The formation energy is relative to ω-Ti (lower in r²SCAN than its usual form), fcc Au and grey Sn.", "Our list of phases has no other structure of this formula, so none was compared.", "r²SCAN puts grey tin, the reference for Sn, about 0.1 eV per atom too far below white tin, the metal (against the real difference in Mehl et al., arXiv:2010.07168). So a metal's formation energy can be about 0.1 eV too high for each Sn atom, as our fit to measured intermetallics also finds, with a wide scatter. That changes its energy above the hull only where elemental Sn is a competing phase.", "r²SCAN can give a metal moments that are too large, or that the real one lacks, and can choose the wrong order."], "structure": {"cell": {"a": 9.275, "b": 4.095, "c": 9.024, "beta": 109.33}, "sites": [["Ti", "4i", 0.0059, 0, 0.3389], ["Ti", "4i", 0.3349, 0, 0.112], ["Au", "2a", 0, 0, 0], ["Au", "4i", 0.3377, 0, 0.4336], ["Sn", "4i", 0.334, 0, 0.7794]], "relaxed_in": "r²SCAN", "before_relaxation": {"source": "a calculated one from the Alexandria database", "space_group": "C2/m", "cell": {"a": 9.179, "b": 4.013, "c": 9.255, "beta": 107.52}, "sites": [["Ti", "4i", 0.0068, 0, 0.3328], ["Ti", "4i", 0.3375, 0, 0.1095], ["Au", "2a", 0, 0, 0], ["Au", "4i", 0.3378, 0, 0.4335], ["Sn", "4i", 0.3308, 0, 0.7838]]}}, "values": {"formation_energy_eV_per_atom": -0.396, "energy_above_hull_meV_per_atom": 48, "cohesive_energy_eV_per_atom": 4.34, "band_gap_eV": 0.0, "states_at_fermi_level_per_eV_per_atom": 0.33, "unenhanced_sommerfeld_coefficient_mJ_per_K2_per_mol_of_atoms": 0.79, "density_g_per_cm3": 10.47, "volume_Å3_per_atom": 17.97, "magnetic_order": "antiferromagnetic", "kind_of_order_is_decided_in_this_method": true, "net_moment_μB_per_formula_unit": 0.0, "formation_energy_with_spin_orbit_eV_per_atom": -0.415, "band_gap_with_spin_orbit_eV": 0.0, "states_at_fermi_level_with_spin_orbit_per_eV_per_atom": 0.34, "dimensions_of_bonding": 3, "is_polar": false, "nearest_neighbours_Å": {"Au–Au": 2.85, "Ti–Au": 2.87, "Au–Sn": 2.9}, "neighbours": {"Ti1": "6 Au at 2.87 to 3.04 Å, 3 Sn (2 at 2.93 and 1 at 2.97 Å) and 3 Ti (1 at 2.95 and 2 at 2.96 Å) [cuboctahedron]", "Ti2": "4 Au (1 at 2.89 and 3 at 2.93 Å), 4 Sn (1 at 2.90, 2 at 2.94 and 1 at 3.00 Å) and 4 Ti (2 at 2.94 and 2 at 2.96 Å) [cuboctahedron]", "Au1": "4 Sn at 2.92 Å and 8 Ti (6 at 2.93 and 2 at 3.04 Å) [cuboctahedron]", "Au2": "3 Au (1 at 2.85 and 2 at 3.09 Å), 6 Ti at 2.87 to 2.92 Å and 3 Sn (2 at 2.90 and 1 at 3.13 Å) [cuboctahedron]", "Sn": "5 Au (2 at 2.90, 2 at 2.92 and 1 at 3.13 Å) and 7 Ti at 2.90 to 3.00 Å [cuboctahedron]"}, "lowest_mixture_of_other_formulas": [{"formula": "Ti6Sn5", "space_group": "P6_3/mmc", "share_of_atoms": 0.489, "formation_energy_eV_per_atom": -0.397, "structure_is_from": "the Materials Project"}, {"formula": "TiAu2", "space_group": "Cmcm", "share_of_atoms": 0.467, "formation_energy_eV_per_atom": -0.489, "structure_is_from": "our own calculations"}, {"formula": "TiAu", "space_group": "Pmma", "share_of_atoms": 0.044, "formation_energy_eV_per_atom": -0.478, "structure_is_from": "the Materials Project"}], "energy_above_that_mixture_meV_per_atom": 48}, "run_times": {"relaxation_and_ground_state": ["The learned potential PET-MAD, first guess at the structure, which DFT may not use (9 atoms): 22 s on 4 vCPUs (AMD EPYC).", "Our DFT code, r²SCAN single point, 2 runs (9 atoms): 19 s (240 k-points, light settings) and 20 s (72 k-points, spin-polarised) on 4 vCPUs (AMD EPYC).", "Our DFT code, r²SCAN single point, 27 runs (spin-polarised): from 11 s (9 atoms, 240 k-points, light settings) to 73 s (18 atoms, 120 k-points, light settings) on 16 vCPUs, summing to 13 min.", "Our DFT code, r²SCAN relaxation, 3 runs (spin-polarised, 7 steps): from 32 s (9 atoms, 240 k-points) to 65 s (18 atoms, 144 k-points) on 16 vCPUs (AMD EPYC), summing to 2.3 min.", "Our DFT code, r²SCAN single point, 4 runs (spin-polarised, light settings): from 53 s to 7.8 min (both of those: 18 atoms, 120 k-points) on 16 vCPUs, summing to 12 min.", "Our DFT code, r²SCAN single point with band energies (18 atoms, 288 k-points, bands at 214 k-points, spin-polarised): 1.9 min on 16 vCPUs (AMD EPYC).", "Our DFT code, r²SCAN single point with density of states (18 atoms, 80 k-points, 640-point k-mesh for the density of states, spin-polarised): 49 s on 16 vCPUs (AMD EPYC).", "Our DFT code, r²SCAN+SOC single point with density of states (18 atoms, 80 k-points, 640-point k-mesh for the density of states): 2.9 min on 16 vCPUs (AMD EPYC).", "Together these used 9.0 vCPU-hours."]}}